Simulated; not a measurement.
{"formula": "BaPd3Sn2", "space_group": "P6/mmm", "property": "plasma frequency and Fermi velocity", "method": {"name": "r²SCAN", "program": "The DFT code and BoltzTraP2 26.3.1", "known_error": "In our tests on 28 metals, its plasma frequencies missed the measured ones by 13% in the median and were mostly too high, most of all in the magnets Fe and FeSn, at 1.7 and 2.6 times the measured."}, "notes": ["BoltzTraP2 interpolated the bands from 2093 irreducible k-points. The sums over the Fermi surface are at 300 K, without spin–orbit coupling. The plasma frequency is Drude's, unscreened. All electrons are taken to have one mean free path λ, which isn't calculated. Correlations that make electrons heavier are left out."], "values": {"plasma_frequency_eV": 4.5, "rms_fermi_velocity_1e5_m_per_s": 5.18, "resistivity_times_mean_free_path_1e-16_ohm_m2": 15.8, "lowest_plasma_frequency_eV": 3.41, "highest_plasma_frequency_eV": 6.13, "resistivity_times_mean_free_path_along_best_axis_1e-16_ohm_m2": 11.1, "resistivity_times_mean_free_path_along_worst_axis_1e-16_ohm_m2": 20.1}, "structure": {"cell": {"a": 6.183, "c": 4.101}, "sites": [["Ba", "1a", 0, 0, 0], ["Pd", "3g", 0.5, 0, 0.5], ["Sn", "2c", "1/3", "2/3", 0]], "relaxed_in": "r²SCAN", "starting_structure": "a calculated one from the Alexandria database"}, "ground_state": {"method": "r²SCAN", "program": "dft", "energy_above_hull_meV_per_atom": 53, "magnetic_order": "none"}, "notes_on_the_results": {"notes": ["The plasma frequency is 3.41 eV in the ab plane and 6.13 along c, with a root mean square of 4.50. On their own k-mesh, these sums have 0.65 states per eV and atom at the Fermi level.", "The resistivity times λ is 20.1 × 10⁻¹⁶ Ω m² in the ab plane and 11.1 along c, with a harmonic mean of 15.8."]}, "run_times": {"this_property": ["r²SCAN single point with band energies, 2 runs (6 atoms, 490 k-points): 10 s (bands at 60 k-points) and 23 s (bands at 144 k-points) on 4 vCPUs.", "r²SCAN single point with band energies, 8 runs (6 atoms, 490 k-points): from 6 s (bands at 324 k-points) to 24 s (bands at 320 k-points) on 16 vCPUs, summing to 1.7 min.", "BoltzTraP2, band interpolation and Boltzmann transport, 5 runs (6 atoms, 6 bands): from 7 s (60 irreducible k-points) to 46 s (2,093 irreducible k-points) on 4 vCPUs (AMD EPYC), summing to 78 s.", "Together these used 34 vCPU-minutes."]}}